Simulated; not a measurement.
{"formula": "NaCa2IO6", "space_group": "P2_1/c", "property": "relaxed structure and formation energy", "method": {"name": "r²SCAN", "program": "dft", "known_error": "On oxides and halides in our tests, it missed measured formation enthalpies by 0.07 eV per atom and volumes by 1% on average. Its competing phases and elements may have used any of our builds. Put on one zero, their energies agreed within 0.13 meV per atom in nine of ten, but about one magnetic run in fifty ended in another state."}, "notes": ["A learned potential took the relaxation's first steps, and DFT finished it. No distortion of lower symmetry was looked for, except any that an order of spins or orbitals brings, so the crystal may be unstable against one.", "The values with spin–orbit coupling rest on a further run, with no atom moved. All the others leave it out.", "The hull is built from a list of measured and predicted phases of these elements, in the same method. Most of those were relaxed by a learned potential and then loosely by DFT, which in a few left the potential's cell as it was.", "A label such as O1 counts that element's sites, in the structure's order.", "The formation energy is relative to bcc Na, fcc Ca, solid I₂ and O₂ molecules.", "Our list of phases has no other structure of this formula, so none was compared.", "The gap in r²SCAN is typically 20 to 30% too narrow, by our tests."], "structure": {"cell": {"a": 5.517, "b": 5.797, "c": 9.566, "beta": 124.07}, "sites": [["Na", "2a", 0, 0, 0], ["Ca", "4e", 0.2246, 0.0593, 0.7436], ["I", "2d", 0.5, 0, 0.5], ["O", "4e", 0.1769, 0.1749, 0.4543], ["O", "4e", 0.2636, 0.7333, 0.4276], ["O", "4e", 0.3933, 0.0565, 0.2789]], "relaxed_in": "r²SCAN", "before_relaxation": {"source": "a calculated one from the Materials Project", "space_group": "P2_1/c", "cell": {"a": 5.594, "b": 5.853, "c": 9.768, "beta": 124.25}, "sites": [["Na", "2a", 0, 0, 0], ["Ca", "4e", 0.2263, 0.0561, 0.7434], ["I", "2d", 0.5, 0, 0.5], ["O", "4e", 0.1764, 0.1755, 0.4533], ["O", "4e", 0.262, 0.732, 0.426], ["O", "4e", 0.3954, 0.0588, 0.2809]]}}, "values": {"formation_energy_eV_per_atom": -1.983, "energy_above_hull_meV_per_atom": 0, "cohesive_energy_eV_per_atom": 4.34, "band_gap_eV": 3.71, "gap_is_direct": false, "least_direct_gap_eV": 3.85, "density_g_per_cm3": 4.27, "volume_Å3_per_atom": 12.67, "magnetic_order": "none", "formation_energy_with_spin_orbit_eV_per_atom": -1.974, "band_gap_with_spin_orbit_eV": 3.72, "least_direct_gap_with_spin_orbit_eV": 3.86, "dimensions_of_bonding": 3, "is_polar": false, "nearest_neighbours_Å": {"I–O": 1.88, "Na–O": 2.27, "Ca–O": 2.33}, "neighbours": {"Na": "6 O (2 at 2.27, 2 at 2.33 and 2 at 2.36 Å) [NaO₆ octahedron, angles 83 to 97°]", "Ca": "8 O at 2.33 to 2.99 Å [1 more O at 3.36 Å]", "I": "6 O (4 at 1.88 and 2 at 1.89 Å) [IO₆ octahedron]", "O1": "1 I at 1.88 Å, 1 Na at 2.27 Å and 3 Ca (1 at 2.37, 1 at 2.66 and 1 at 2.71 Å)", "O2": "1 I at 1.89 Å, 1 Na at 2.36 Å and 3 Ca (1 at 2.37, 1 at 2.54 and 1 at 2.99 Å)", "O3": "1 I at 1.88 Å, 1 Na at 2.33 Å and 2 Ca at 2.33 and 2.36 Å"}, "shortest_distances_of_other_pairs_Å": {"Na–Ca": 3.2, "Ca–I": 3.27, "Ca–Ca": 3.86}, "lowest_mixture_of_other_formulas": [{"formula": "Ca5I2O12", "space_group": "P2_1/c", "share_of_atoms": 0.76, "formation_energy_eV_per_atom": -2.1, "structure_is_by_analogy": true}, {"formula": "Na5IO6", "space_group": "C2/m", "share_of_atoms": 0.24, "formation_energy_eV_per_atom": -1.462, "structure_is_from": "the Materials Project"}], "energy_above_that_mixture_meV_per_atom": -36}, "measured": ["The measured highest Raman-active phonon that isn't an LO mode is 721 cm⁻¹, by Raman spectroscopy, on a powder (Kubel et al., Zeitschrift für anorganische und allgemeine Chemie, 2013)."], "notes_on_the_results": {"notes": ["Through its 6 O, Na shares faces with 2 Ca, edges with 4 Ca, and corners with 2 Ca and 6 I. Through its 8 O, Ca shares faces with 1 Na and 1 I, edges with 2 Na, 4 Ca and 2 I, and corners with 1 Na, 6 Ca and 1 I. Through its 6 O, I shares faces with 2 Ca, edges with 4 Ca, and corners with 6 Na and 2 Ca.", "The relaxed crystal is itself among the listed phases, one from the Materials Project, and the Materials Project or the COD lists a sample in its space group.", "No moments survive from a start with parallel spins.", "The band gap is indirect, from the zone-boundary point k = (0.5, 0, 0) to Γ. The least direct gap lies at Γ. Here k is in the reciprocal axes of the conventional cell."]}, "run_times": {"relaxation_and_ground_state": ["r²SCAN single point, 2 runs (20 atoms): 7 s (24 k-points) and 17 s (36 k-points, spin-polarised) on 4 vCPUs (AMD EPYC).", "r²SCAN single point (20 atoms, 150 k-points): 8 s on 16 vCPUs (AMD EPYC).", "r²SCAN relaxation (20 atoms, 36 k-points, 5 steps): 7 s on 16 vCPUs (AMD EPYC).", "r²SCAN single point with band energies, 2 runs (20 atoms, 36 k-points): 9 s (bands at 36 k-points) and 12 s (bands at 97 k-points) on 16 vCPUs (AMD EPYC).", "r²SCAN single point with band energies (20 atoms, 36 k-points, bands at 15 k-points): 11 s on 4 vCPUs (AMD EPYC).", "r²SCAN+SOC single point with band energies (20 atoms, 24 k-points, bands at 15 k-points): 19 s on 16 vCPUs (AMD EPYC).", "Together these used 17 vCPU-minutes."]}}